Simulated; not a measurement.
{"property": "capture of carriers at a defect's level", "host": "diamond", "formula": "C", "space_group": "Fd-3m", "defect": "Al on a site of C next to a vacancy of C", "symbol": "Al_C–v_C", "level": "(0/-1)", "series": ["Capture at the levels of Al_C–v_C in diamond", "Capture at the (0/-1) level of Al_C in diamond, alone and with a neighbouring defect", "Capture at the (0/-1) level of v_C in diamond, alone and with a neighbouring defect"], "method": "Every value is calculated by DFT, and not measured, in our plane-wave PAW DFT code. Each is under its method's name: the screened hybrid HSE06; DD-r²SCAN, which is r²SCAN with a share of 1/ε∞ = 0.173 of unscreened exact exchange; the middle-range hybrid HISS; or plain r²SCAN, whose gap is too narrow. The cell has 216 sites, on r²SCAN's lattice, with a shifted 2×2×2 k-mesh and smooth cutoffs centred on 390 eV (HSE06, DD-r²SCAN, HISS and r²SCAN). Each charge's start came from a search of many sites, shapes and spins in r²SCAN and HSE06, on an earlier build. HSE06 relaxed those starts. To find two states that a downhill path joins, one charge's structure is then given the other charge and relaxed. Each method relaxed both states at those spins, and followed each along the line through the minima, with closed shells kept unpolarised. Lower electronic states were searched for at both minima's structures, and not at the other points. The points take a looser SCF tolerance than the default, which moved a test's energy by under 0.2 meV. Where the carrier leaves its orbital on the defect, the difference of the two curves is extended as a straight line. Levels have Kumagai and Oba's correction (Phys. Rev. B 89, 195205), and count from that method's own band edges. Cross-sections follow Alkauskas, Yan and Van de Walle (Phys. Rev. B 90, 075202), on each method's anharmonic curves. All take HSE06's electron–phonon coupling with the bands within 26 meV of the edge, uncorrected for the cell's charge, and a point charge's Sommerfeld factor at HSE06's harmonic mean mass. That analysis is by our own code. There is no spin–orbit coupling, dispersion term, vibrational entropy or narrowing of the gap by vibrations.", "lab_check": {"result": "This kind missed most of the marks that were set before it was compared with measurements. Only its levels passed. The figures are HSE06's, mostly for Si, Ge and GaN, and no gate oxide or silicon nitride was checked.", "levels": "Passed in HSE06 and DD-r²SCAN, and missed in the other two. 55 of 57 were found, and missed by 0.13 eV on average (10% of the gap), and by up to 0.67. DD-r²SCAN's missed by 0.13, HISS's by 0.18 and r²SCAN's by 0.28. Differences within a host missed by 0.14 eV, which is 90% of their mean size, though those over 0.2 eV had the right sign in 93% of pairs. The only three in oxides (Ga₂O₃ and ZnO) were all about 0.4 eV too shallow (34 to 71% of their depth). HSE06's gaps of GaN and AlN are 8% too narrow, and the other hybrids' 5 to 16% too wide. Oxides' gaps may be further off.", "relaxation_energies": "Missed. 20 were too large by 0.17 eV on average (53% of the measured mean), as an offset and not a factor, and the other hybrids' were larger still. In GaN about 0.07 eV of that comes from how the measured ones are defined. Changes within a host were good to 28%, and those over 0.1 eV had the right sign in 96% of pairs. Ten phonon energies were 37% too low, largely as they leave out the ions beyond the cell.", "light": "Missed. All 16 energies were too low, by 0.45 eV on average (17%; DD-r²SCAN's missed by 12% and HISS's by 11%) and by up to 1.3 in ZnO, though changes over 0.2 eV within a host all had the right sign. Ten widths in GaN were within 11% on average, but their order was unreliable.", "cross_sections": "Missed badly. 30 of 44 got a value. The 16 that release under three times their relaxation energy were off by a median factor of 10, and by up to 10⁵. The other 14 were off by a median factor of about 6,000, and by up to 10¹⁰ or more, nearly all too low, as were all 7 at attractive centres.", "barriers": "Missed. The cross-sections' own had a value for only 11, which missed by 0.02 eV on average, or as much as their size. Of the 16 classical barriers on the curves, 8 were under 0.1 eV, and the rest were 0.12 to 2.3 eV. So a high barrier or a small cross-section here doesn't show that the real capture is slow."}, "known_error": "A random sample, of 69 levels of 25 defects, was repeated in HSE06 in a cell about twice as large, at one k-point. In gaps over 2 eV the levels moved by 0.3% of the gap on average, the relaxation energies by 1.5% of their mean and the barriers by 5% of theirs. In narrower gaps those were 1.3%, 7% and 27%, the last mostly in a few cases. Cross-sections typically moved under twofold, but at worst by over 10⁵ (in Ge). By the later, fuller set of those repeats, about one in nine distances between the minima, and one in seven Huang–Rhys factors, moved by 10% or more. Searching 26 crossings in all coordinates changed their barriers by about 20% of their mean, and lowered 5 by over 0.1 eV. In a small cell, VASP's HSE06 repeated 172 sums of the two relaxation energies to 0.3% of their mean in the wider gaps, and to 0.5% in the narrower. In one more it ended in another electronic state, and was 55% higher. A barrier that rests on an extended curve is rough. Searching 61 defects again, with three times the random moves, found a lower state at 7 of their 183 stable charges (4%).", "definitions": "Q is the mass-weighted distance along the straight line from the higher charge's minimum (x = 0) to the lower's (x = 1). A charge's relaxation energy is its energy at the other's structure above its own minimum. Its phonon energy is from the cell's curvature along Q about that minimum, and its Huang–Rhys factor counts the phonons in its relaxation. A barrier on the curves is the least classical energy at which the two states meet, with the carrier at its band's edge. Tunnelling or a crossing off the line can make a real activation energy far lower, and a repulsive centre's field adds to it. Marcus's is (released − λ)²/4λ, for the mean relaxation energy λ, where the two are within twofold. A capture is inverted if it releases more than the final charge's relaxation energy. Light's energies are vertical ones, between the level and that band's edge. They're given where they lie in the gap and both charges keep the carrier on the defect, and don't show that it glows. A width is at half height, for a Gaussian. It takes one vibration along the line for all those in the cell, and so is narrower than they would give wherever soft and stiff ones both take part. A cross-section is for direct capture by many phonons alone, into one final structure, and is the coefficient over √(3kT/m), with the density-of-states mass. It leaves out capture through excited or hydrogen-like states, other vibrations, Auger capture and light, so a real one can be far larger. The carrier is taken to be in its band, though many oxides trap holes by themselves. A host's atom between the sites, with an empty site beside it, has sometimes just swung aside by about 1 Å, with its bonds whole. A small v is a vacancy.", "notes_with_values_in_HSE06_unless_they_name_another_method": ["Some of these results are doubtful; see the notes after them."], "band_gap_eV": {"HSE06": 5.29, "DD-r²SCAN": 5.59, "HISS": 6.02, "r²SCAN": 4.36}, "level_above_valence_band_eV": {"HSE06": 1.35, "DD-r²SCAN": 1.47, "HISS": 1.6, "r²SCAN": 1.01}, "distance_between_the_minima_u½Å": {"HSE06": 0.48, "DD-r²SCAN": 0.99, "HISS": 1.48, "r²SCAN": 0.16}, "longest_move_of_an_atom_Å": {"HSE06": 0.06, "DD-r²SCAN": 0.17, "HISS": 0.27, "r²SCAN": 0.01}, "states": [{"charge": 0, "net_spin_μB": 1, "structure_in_HSE06": "One Al lies about midway between a 4-fold site of C and a 4-fold site of C, both empty, with 6 C at 1.97 to 2.07 Å.", "relaxation_is_a_rough_one_from_an_extended_curve_in": "r²SCAN", "relaxation_energy_eV": {"HSE06": 0.13, "DD-r²SCAN": 0.26, "HISS": 0.44, "r²SCAN": 0.04}, "phonon_energy_meV": {"HSE06": 71, "DD-r²SCAN": 57, "HISS": 60, "r²SCAN": 111}, "Huang_Rhys_factor": {"HSE06": 1.8, "DD-r²SCAN": 4.5, "HISS": 7.5, "r²SCAN": 0.32}}, {"charge": -1, "net_spin_μB": 2, "structure_in_HSE06": "One Al lies about midway between a 4-fold site of C and a 4-fold site of C, both empty, with 6 C at 2.02 Å.", "relaxation_energy_eV": {"HSE06": 0.13, "DD-r²SCAN": 0.15, "HISS": 0.25, "r²SCAN": 0.04}, "phonon_energy_meV": {"HSE06": 68, "DD-r²SCAN": 46, "HISS": 56, "r²SCAN": 114}, "Huang_Rhys_factor": {"HSE06": 1.9, "DD-r²SCAN": 3.2, "HISS": 4.5, "r²SCAN": 0.33}}], "electron_capture": {"reaction": "Al_C–v_C(0) + e⁻ → Al_C–v_C(-1)", "centre": "neutral", "energy_released_eV": {"HSE06": 3.95, "DD-r²SCAN": 4.11, "HISS": 4.42, "r²SCAN": 3.35}, "barrier_on_the_curves_eV": {"HSE06": "over 2.5", "DD-r²SCAN": "not found, as the level stops moving", "HISS": "not found, as the level stops moving", "r²SCAN": "over 2.5"}, "Marcus's_barrier_eV": {"HSE06": "over 2.5", "DD-r²SCAN": "over 2.5", "HISS": "over 2.5", "r²SCAN": "over 2.5"}, "emitted_light_eV": {"HSE06": 3.82, "DD-r²SCAN": 3.96, "HISS": 4.17, "r²SCAN": 3.32}, "its_width_at_0_K_eV": {"HSE06": 0.22, "DD-r²SCAN": 0.13, "HISS": 0.07, "r²SCAN": 0.15}, "absorbed_light_that_frees_the_carrier_eV": {"HSE06": 4.08, "DD-r²SCAN": 4.37, "HISS": 4.86}, "doubts_on_the_cross_section": "In HSE06 the capture releases over three times its relaxation energy, where one vibration gives far too little, and other routes usually take over.", "direct_multiphonon_cross_section_at_300_K_cm²": {"HSE06": "under 1e-24", "r²SCAN": "under 1e-24"}, "in_HSE06": {"coupling_eV_per_u½Å": 0.036, "coupling_taken_at": "Al_C–v_C(0)", "Sommerfeld_factor_at_300_K": 1.0}}, "hole_capture": {"reaction": "Al_C–v_C(-1) + h⁺ → Al_C–v_C(0)", "centre": "attractive", "energy_released_eV": {"HSE06": 1.35, "DD-r²SCAN": 1.47, "HISS": 1.6, "r²SCAN": 1.01}, "barrier_rests_on_an_extended_curve_in": "HSE06, DD-r²SCAN and r²SCAN", "barrier_on_the_curves_eV": {"HSE06": "over 2.5", "DD-r²SCAN": "over 2.5", "HISS": "not found, as too few points count", "r²SCAN": "over 2.5"}, "Marcus's_barrier_eV": {"HSE06": "over 2.5", "DD-r²SCAN": 1.98, "HISS": 1.13, "r²SCAN": "over 2.5"}, "emitted_light_eV": {"HSE06": 1.21, "DD-r²SCAN": 1.22, "HISS": 1.16}, "its_width_at_0_K_eV": {"HSE06": 0.22, "DD-r²SCAN": 0.21, "HISS": 0.18}, "absorbed_light_that_frees_the_carrier_eV": {"HSE06": 1.47, "DD-r²SCAN": 1.62, "HISS": 1.85, "r²SCAN": 1.04}, "doubts_on_the_cross_section": "In HSE06 the capture releases over three times its relaxation energy, where one vibration gives far too little, and other routes usually take over. An attractive centre often captures much faster through its hydrogen-like states.", "direct_multiphonon_cross_section_at_300_K_cm²": {"HSE06": 3.8e-24, "DD-r²SCAN": "under 1e-24", "r²SCAN": 2.1e-21}, "in_HSE06": {"coupling_eV_per_u½Å": 0.11, "coupling_taken_at": "Al_C–v_C(0)", "Sommerfeld_factor_at_300_K": 16.0, "coefficient_at_300_K_cm³_per_s": 5.7e-17, "cross_section_cm²": {"150 K": 2.9e-24, "450 K": 1.3e-23}, "its_activation_energy_near_300_K_eV": 0.05}}, "agreement_between_methods": {"the_level_lies": {"in the gap's lower half": "HSE06, DD-r²SCAN, HISS and r²SCAN"}, "the_lower_barrier_on_the_curves_is": {"neither, within 0.05 eV or both too high": "HSE06 and r²SCAN"}, "the_electron's_capture_is": {"inverted": "HSE06, DD-r²SCAN, HISS and r²SCAN"}, "the_hole's_capture_is": {"inverted": "HSE06, DD-r²SCAN, HISS and r²SCAN"}, "range_of_λ_among_the_hybrids_as_percent_of_its_mean": 97}, "atoms_in_HSE06": {"bonds_and_near_distances_that_change_most_Å_from_0_to_-1": ["C6–Al1 2.074 → 2.019", "C5–Al1 2.074 → 2.019", "C1–Al1 1.974 → 2.022", "C2–Al1 1.974 → 2.021", "C4–Al1 2.065 → 2.019", "C3–Al1 2.057 → 2.021"], "columns": "atom | place at x = 0, in Å from the defect's middle | move to x = 1, in Å | moments at x = 0 and 1, in μB", "nearest_atoms": ["Al1 | 0.00 0.00 0.00 | 0.02 -0.02 0.05 | 0.05 0.11", "C1 | 0.56 1.37 -1.30 | 0.01 -0.02 -0.02 | 0.03 0.20", "C2 | -1.37 -0.56 -1.30 | 0.02 -0.01 -0.02 | 0.02 0.20", "C3 | -1.39 1.39 0.61 | 0.04 -0.04 0.00 | -0.28 0.20", "C4 | 1.42 -1.42 -0.49 | -0.02 0.02 -0.01 | 0.28 0.19", "C5 | 1.41 0.52 1.43 | -0.01 0.01 0.00 | 0.27 0.19", "C6 | -0.52 -1.41 1.43 | -0.01 0.01 0.00 | 0.27 0.19"]}, "curves_in_HSE06": {"columns": "x | Q in u½Å | the cell's energy in eV above its own minimum, of Al_C–v_C(0) | of Al_C–v_C(-1). Brackets mark a point that the curve leaves out, as one charge's electrons are changing their state there or before it, and a dash one that wasn't obtained.", "points": ["-4.14 | -1.98 | 2.598 | 3.732", "-3.06 | -1.46 | 1.403 | 2.280", "-2.03 | -0.97 | 0.609 | 1.238", "-1.02 | -0.49 | 0.148 | 0.528", "0.00 | 0.00 | 0.000 | 0.126", "0.25 | 0.12 | 0.009 | 0.070", "0.50 | 0.24 | 0.034 | 0.031", "0.75 | 0.36 | 0.075 | 0.008", "1.00 | 0.48 | 0.131 | 0.000", "2.06 | 0.99 | (0.303) | 0.144", "3.15 | 1.51 | – | 0.621", "4.17 | 1.99 | – | 1.417", "5.21 | 2.49 | – | 2.612"]}, "host_crystal": {"primitive_cell_Å": ["0.0000 1.7799 -1.7799", "-1.7799 -1.7799 0.0000", "0.0000 1.7799 1.7799"], "supercell_matrix": [[-3, 0, 3], [-3, 0, -3], [-3, -6, -3]], "nearest_image_Å": 10.7, "means_over_directions_in_r²SCAN": {"optical_permittivity": 5.78, "static_permittivity": 5.78}, "masses_of_one_band_and_valley_in_HSE06": {"electron": {"density_of_states": 0.48, "harmonic_mean": 0.37}, "hole": {"density_of_states": 0.61, "harmonic_mean": 0.33}}}, "notes_on_the_results": {"notes_with_values_in_HSE06_unless_they_name_another_method": ["In DD-r²SCAN and HISS the level stops moving along the line before it reaches the conduction band. An excited state, which an extended curve may follow, or other motions could still take it there, so this doesn't show that electrons are captured slowly."]}, "run_times": ["HSE06 relaxation and search for lower electronic states in our DFT code, 3 runs (215 atoms): 26 to 60 s each on one H100.", "HSE06 in our DFT code: both charges' relaxations, the points of both curves, and the searches for lower electronic states (215 atoms): 282 s on one H100.", "HSE06 relaxation of the perfect supercell, and band edges in the primitive cell, in our DFT code (216 atoms): 9 s on one H200.", "HSE06 electron–phonon couplings with the band edges in our DFT code (215 atoms): 136 s on one H100.", "DD-r²SCAN in our DFT code: both charges' relaxations, the points of both curves, and the searches for lower electronic states (215 atoms): 341 s on one H100.", "DD-r²SCAN relaxation of the perfect supercell, and band edges in the primitive cell, in our DFT code (216 atoms): 15 s on one H200.", "HISS in our DFT code: both charges' relaxations, the points of both curves, and the searches for lower electronic states (215 atoms): 366 s on one H100.", "HISS relaxation of the perfect supercell, and band edges in the primitive cell, in our DFT code (216 atoms): 27 s on one H200.", "r²SCAN in our DFT code: both charges' relaxations, the points of both curves, and the searches for lower electronic states (215 atoms): 1,876 s on 32 vCPUs (Intel Xeon 6975P-C).", "r²SCAN relaxation of the perfect supercell, and band edges in the primitive cell, in our DFT code (216 atoms): 27 s on 32 vCPUs (Intel Xeon)."]}